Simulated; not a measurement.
{"formula": "MgMn4O8", "space_group": "Pc", "property": "magnetic ordering temperature, exchange couplings and magnons", "method": {"name": "r²SCAN+U (U = 1.7 eV on Mn) fit to collinear orders' energies, with a classical Monte Carlo", "program": "The DFT code and UppASD 6.0.2", "known_error": "On oxides and fluorides with a U it was mostly too low, and came within a quarter of the measured ordering temperature for 7 of 9 in our first test but only 1 of 11 in a second, where it gave 0.1 to 2 times the measured one, and it was far too high for a ferromagnetic iodide."}, "notes": ["These values belong to the calculated collinear order, which may well not be the real one, and another order would have others.", "The couplings are from the energies of collinear orders, with the relaxed crystal held. 21 runs were made, in cells of up to 52 atoms. The k-meshes have 32 to 72 points. The order's distortion, which is averaged out of the structure, is left out of these runs too. It lowers the calculated order, so the model can understate that order's stability and its ordering temperature.", "The model leaves out anisotropy, which can hold a collinear order against a small gain.", "The Curie–Weiss temperature is much rougher than an ordering temperature, and can have the wrong sign where couplings compete.", "A coupling's neighbours are the number of such pairs that an atom of its first site has, on average.", "With a U the couplings and magnons may still be too strong. Classical spins order too low, which can hide that in the temperature.", "An element's sites are numbered as they come in the structure.", "The remaining notes are on the crystal's structure and ground state.", "In our tests on oxides, the gap in r²SCAN with a U missed measured ones by 0.5 eV on average, and was about as often too wide as too narrow.", "r²SCAN+U can choose the wrong magnetic order, or give one to a crystal that really has none."], "caution": "Some of these results are doubtful; see the notes after them.", "values": {"curie_temperature_K": null, "mean_field_temperature_K": null, "curie_weiss_temperature_K": 33, "model_keeps_the_order": false, "magnon_bandwidth_meV": null, "mean_spins_with_what_they_induce_μB": {"Mn1": 4.0, "Mn2": 3.0, "Mn3": 3.0, "Mn4": 4.0}, "chief_couplings": [{"pair": "Mn2–Mn3", "distance_Å": 2.8, "neighbours": 1, "spins": "half opposed", "J_meV": 3.8}, {"pair": "Mn2–Mn3", "distance_Å": 2.93, "neighbours": 1, "spins": "half opposed", "J_meV": 2.7}, {"pair": "Mn1–Mn4", "distance_Å": 2.87, "neighbours": 1, "spins": "opposed", "J_meV": -29.5}, {"pair": "Mn1–Mn4", "distance_Å": 3.01, "neighbours": 1, "spins": "opposed", "J_meV": -5.1}, {"pair": "Mn1–Mn2", "distance_Å": 2.87, "neighbours": 1, "spins": "opposed", "J_meV": 9.9}, {"pair": "Mn1–Mn2", "distance_Å": 2.94, "neighbours": 1, "spins": "opposed", "J_meV": -6.5}, {"pair": "Mn3–Mn4", "distance_Å": 2.92, "neighbours": 1, "spins": "half opposed", "J_meV": 10.1}, {"pair": "Mn3–Mn4", "distance_Å": 3.0, "neighbours": 1, "spins": "half opposed", "J_meV": 3.9}, {"pair": "Mn1–Mn3", "distance_Å": 2.94, "neighbours": 1, "spins": "half opposed", "J_meV": 19.8}, {"pair": "Mn2–Mn4", "distance_Å": 2.95, "neighbours": 1, "spins": "parallel", "J_meV": 16.4}, {"pair": "Mn2–Mn4", "distance_Å": 3.03, "neighbours": 1, "spins": "parallel", "J_meV": 5.6}]}, "structure": {"cell": {"a": 5.952, "b": 5.969, "c": 9.996, "beta": 126.25}, "sites": [["Mg", "2a", 0, 0.2465, 0], ["Mn", "2a", 0.1433, 0.244, 0.3782], ["Mn", "2a", 0.6355, 0.0067, 0.1176], ["Mn", "2a", 0.6363, 0.2344, 0.3779], ["Mn", "2a", 0.6335, 0.4865, 0.6274], ["O", "2a", 0.4109, 0.4445, 0.39], ["O", "2a", 0.4128, 0.2291, 0.1361], ["O", "2a", 0.4198, 0.23, 0.6122], ["O", "2a", 0.4334, 0.0071, 0.3902], ["O", "2a", 0.8483, 0.4769, 0.3656], ["O", "2a", 0.8538, 0.2083, 0.6079], ["O", "2a", 0.8646, 0.2581, 0.1386], ["O", "2a", 0.8724, 0.0269, 0.3602]], "relaxed_in": "r²SCAN+U (U = 1.7 eV on Mn)", "starting_structure": "a calculated one from the Alexandria database"}, "ground_state": {"method": "r²SCAN+U", "program": "dft", "energy_above_hull_meV_per_atom": 61, "magnetic_order": "ferrimagnetic", "kind_of_order_is_decided_in_this_method": false}, "notes_on_the_results": {"notes": ["They are fitted to E = −Σ J e·e over pairs of unit vectors, so a positive J favours parallel spins. There are 16 couplings, out to 5.0 Å, which take in those of longer bonds. Of the couplings, 5 are too small to tell from none, and taken as none. The fit has no separate term for one bond within that reach, at 5.00 Å, so its coupling is either missing or taken in by others. The fit misses the energies by 0.80 meV per spin, where those energies span 36 meV per spin. So large a misfit could hide weak couplings that matter, so the results are rough.", "All of one atom's couplings add up to: Mn1 +31.3, Mn2 +18.6, Mn3 0.00, Mn4 +56.6 meV. In such a sum each counts as positive where it favours this order. In the model, parallel spins lie 5.5 meV per spin above this order, with the structure held.", "Cooled in UppASD, the model ends in a spiral or canted state, 4.8 meV per spin below this order. That gain is 26.4% of the cooled state's energy. In that state the Mn1–Mn2 pairs at 2.87 Å that are opposed in this order have a mean cosine of +0.22, and the Mn1–Mn3 pairs at 2.94 Å that are opposed in this order have a mean cosine of +0.85.", "In a classical Monte Carlo (UppASD) the cooled state orders at 40 K, against 159 K in mean field. Since that state isn't the collinear order that was calculated, neither of its temperatures is given as a value. In a ferrimagnet the Curie–Weiss temperature describes only the susceptibility far above the transition, and says little about the transition itself.", "With the same couplings, quantum spins that all had one S would have mean-field and Curie–Weiss temperatures (S + 1)/S times as large as these classical ones. But the model's moments differ in size, and if the real spins do too, no such factor holds.", "The remaining notes are on the crystal's structure and ground state.", "Another structure of this formula, one from the Materials Project in space group R-3m, lies 10 meV per atom below the crystal.", "The magnetic order is undecided, since the lowest states are too close to rank with confidence.", "The gap depends on the order: in r²SCAN+U and on the same k-points, another state, with opposed spins and no net moment, has a gap that is 0.39 eV wider.", "In its magnetic order, a distortion shifts atoms by up to 0.01 Å, which is averaged out in the structure that is given."]}, "run_times": {"this_property": ["r²SCAN+U single point, 21 runs (spin-polarised): from 29 s (26 atoms, 72 k-points) to 64 s (52 atoms, 32 k-points) on 16 vCPUs (AMD EPYC), summing to 14 min.", "UppASD, classical Heisenberg Monte Carlo temperature scan with the model's ground state (8 spins and 22 couplings per cell, supercells of some thousands of spins): 40 s on 16 vCPUs (AMD EPYC).", "Together these used 3.9 vCPU-hours."]}}